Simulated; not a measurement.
{"formula": "Mn2P2O7", "space_group": "C2/m", "property": "relaxed structure and ground state", "method": {"name": "r²SCAN0", "program": "dft", "in_general": "The crystal is relaxed with density functional theory in a plane-wave PAW code, using r²SCAN0, a hybrid of r²SCAN with a quarter of exact exchange, with spin. DFT starts from a learned potential's guess (PET-MAD or PET-OMat) where that lies near the starting structure, and from the starting structure too where the guess goes far. A few collinear magnetic orders are tried wherever a moment survives, and the relaxation keeps the starting symmetry unless such an order lowers it. All this is at 0 K, for perfectly ordered crystals, without zero-point energy, spin–orbit coupling, a Hubbard U or long-range dispersion forces. Here r²SCAN relaxes each crystal first and searches its magnetic orders. r²SCAN0 then relaxes it again on a coarser k-mesh, and its energy is corrected to the usual mesh by the change that r²SCAN shows between the two. In HSE06, where we tested it, that leaves an error of about 2 meV per atom in an insulator, and up to 20 in a metal. Where both functionals give a crystal no moments and a gap of over 0.15 eV, and r²SCAN shows that the coarser mesh displaces its structure, that is corrected in the same way."}, "values": {"volume_Å3_per_atom": 11.34, "density_g_per_cm3": 3.78, "formation_energy_eV_per_atom": -2.517, "band_gap_eV": 6.66, "least_direct_gap_eV": 6.7, "magnetic_order": "antiferromagnetic", "net_spin_moment_μB_per_formula_unit": 0.0, "largest_atomic_spin_moment_μB": 4.29}, "structure": {"cell": {"a": 6.596, "b": 8.548, "c": 4.534, "beta": 102.57}, "sites": [["Mn", "4g", 0, 0.3093, 0], ["P", "4i", 0.2165, 0, 0.4086], ["O", "2c", 0, 0, 0.5], ["O", "4i", 0.373, 0, 0.7063], ["O", "8j", 0.2257, 0.1468, 0.2256]], "relaxed_in": "r²SCAN0", "starting_structure": "a calculated one from the Materials Project", "before_relaxation": {"space_group": "C2/m", "cell": {"a": 6.617, "b": 8.546, "c": 4.537, "beta": 102.53}, "sites": [["Mn", "4g", 0, 0.3089, 0], ["P", "4i", 0.2167, 0, 0.4089], ["O", "2c", 0, 0, 0.5], ["O", "4i", 0.3733, 0, 0.7079], ["O", "8j", 0.2259, 0.1477, 0.2252]]}}, "notes_on_the_results": {"notes": ["Relaxed Mn₂P₂O₇: space group C2/m, 11 atoms in the primitive cell, 11.34 Å³ per atom, 3.78 g/cm³", "Neighbours: Mn has 6 O (2 at 2.13, 2 at 2.16 and 2 at 2.29 Å). P has 4 O (3 at 1.51 and 1 at 1.57 Å). O1 has 2 P at 1.57 Å (180° apart). O2 has 1 P at 1.51 Å and 2 Mn at 2.16 Å. O3 has 1 P at 1.51 Å and 2 Mn at 2.13 and 2.29 Å. The shortest Mn–Mn distance is 3.26 Å.", "Formation energy: −2.517 eV per atom, from antiferromagnetic δ-Mn (space group Im-3m, not its usual form), black P (space group Cmce; measured enthalpies start from red P or else from white P, which lies higher) and O₂ molecules.", "Magnetism: antiferromagnetic, with no net moment. Spins are opposed in all of the Mn–Mn pairs at 3.26 Å and in none at 3.45 Å. The spins form alternating (011) layers, 2.0 Å apart. The moments within atomic spheres, whose radii are about 0.4 of each atom's shortest bond and so grow with it, are Mn ±4.29, O3 ±0.03 μB. r²SCAN searched the magnetic orders from 12 collinear starts, and its best with opposed spins was then relaxed in r²SCAN0, as were parallel spins. In r²SCAN0 it lies 1.8 meV per Mn below them. In r²SCAN itself, the best order with opposed spins lies 5.0 meV per Mn below parallel spins.", "r²SCAN had relaxed the crystal to 11.46 Å³ per atom.", "Band gap (r²SCAN0): 6.66 eV, indirect. The least direct gap is 6.70 eV. That is in the zone of the magnetic cell, which is twice as large as the crystal's primitive cell and folds its bands. On this structure r²SCAN's gap is 3.64 eV, and direct."]}, "run_times": {"this_calculation": ["r²SCAN single point, 12 runs (spin-polarised): from 5 s (11 atoms, 48 k-points, light settings) to 12 s (11 atoms, 80 k-points) on 4 vCPUs (Intel Xeon), summing to 1.8 min.", "r²SCAN single point, 8 runs (spin-polarised): from 6 s (22 atoms, 32 k-points, light settings) to 18 s (22 atoms, 144 k-points) on 16 vCPUs, summing to 76 s.", "r²SCAN relaxation (11 atoms, 80 k-points, spin-polarised, 6 steps): 6 s on 16 vCPUs (AMD EPYC).", "r²SCAN0 single point, 2 runs (spin-polarised): 21 s (11 atoms, 24 k-points) and 38 s (22 atoms, 12 k-points) on 16 vCPUs (Intel Xeon).", "PBEsol+U single point, 2 runs (spin-polarised): 5 s (11 atoms, 24 k-points) and 8 s (22 atoms, 12 k-points) on 4 vCPUs (Intel Xeon).", "r²SCAN0 single point, 2 runs (spin-polarised): 39 s (11 atoms, 24 k-points) and 83 s (22 atoms, 12 k-points) on 16 vCPUs.", "r²SCAN0 relaxation, 2 runs (spin-polarised, 6 steps): 45 s (11 atoms, 24 k-points) and 2.8 min (22 atoms, 12 k-points) on 16 vCPUs (Intel Xeon).", "r²SCAN single point with band energies, 2 runs (22 atoms, 144 k-points, spin-polarised): 20 s (bands at 38 k-points) and 27 s (bands at 101 k-points) on 16 vCPUs (Intel Xeon).", "r²SCAN0 single point with band energies (22 atoms, 24 k-points, bands at 4 k-points, spin-polarised): 92 s on 16 vCPUs (Intel Xeon).", "Together these used 2.9 vCPU-hours."]}}